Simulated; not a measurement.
{"material": "amorphous SiO₂/largely crystalline HfO₂ with an oxide layer of 75% Zr and 25% Sn", "family": "dipole layers between amorphous silica and largely crystalline hafnia", "design": {"dopant": "Zr", "codopant": "Sn", "share": 25}, "added_cations_1e14_per_cm2": {"Sn": 1.81, "Zr": 5.44}, "method": "Learned potentials made this structure. NEP89 quenched the two films, and PET-MAD relaxed them, and then, with every mass set to 25 u, melted the middle of the stack at 5000 K, held it at 3200 K for 4.5 ps, cooled it to 1400 K in 9 ps and then to 100 K, and relaxed it. r²SCAN at 500 eV (PAW, Γ point, dipole correction) then relaxed it for up to 12 steps, towards 0.12 eV/Å. Atoms tagged 0 stayed where the potentials put them, and those tagged 2 moved as one body. The undoped stacks' and crystalline oxides' values were calculated beforehand in the DFT code, with the same PAW files. A threshold shift is the vacuum step of a blank, which is the same stack with a layer of HfO₂, less this stack's.", "check_against_measurements": "This method missed its check: for six elements, differences between mean shifts were 0.32 V off, where 0.25 was allowed and predicting no change gives 0.44. That supports a large change's direction, and not its size. The other quantities are unchecked. No measured shift was compared for Sn. No measured shift was compared for Zr.", "limits": "There is no silicon channel, gate metal or fixed charge, and the layer was put at the interface by hand. The potentials have no explicit long-range electrostatics. PET-MAD's energies favour large dipoles more than r²SCAN's do, so it probably exaggerates differences between layers. The slab's free faces can set its gap. The melt's height is fixed by an assumed volume for each oxide, which the added thickness mostly repeats.", "note": "This is one small glass. Its step scatters from glass to glass by 0.6 to 1.2 V, depending on the layer, so only the mean of many is a prediction. A state's shares are as the DFT code divides it among the atoms, and another division would give other shares.", "zero_of_the_shifts": "The blank only adds HfO₂ to HfO₂, which should shift nothing, yet its vacuum step lies 0.26 ± 0.05 V from that of the stack with no layer, for an unknown cause. So the zero of these shifts is unsure by about that much, and those from the blank were mostly more negative than the measured ones. This layer's mean shift is negative from the blank and positive from the stack with no layer, so the calculation doesn't show which way it moves a threshold.", "threshold_shift_of_all_cells_V": {"mean": -0.15, "standard_error": 0.069, "cells": 124, "mean_from_the_stack_with_no_layer": 0.107}, "r2SCAN": {"vacuum_step_hafnia_less_silica_eV": -0.335, "slab_gap_eV": 2.62, "highest_filled_state_shares": {"Si": 0.0, "O": 0.95, "Hf": 0.04, "Sn": 0.0, "Zr": 0.0}, "lowest_empty_state_shares": {"Si": 0.02, "O": 0.55, "Hf": 0.02, "Sn": 0.31, "Zr": 0.1}, "threshold_shift_V": -1.281, "largest_force_left_eV_per_angstrom": 0.198, "dopants": {"Sn": {"effective_coordination_number": 4.91, "oxygen_bond_angstrom": 2.036, "share_of_its_oxygens_on_Si": 0.44, "share_of_its_oxygens_on_Hf": 0.33}, "Zr": {"effective_coordination_number": 5.26, "oxygen_bond_angstrom": 2.079, "share_of_its_oxygens_on_Si": 0.18, "share_of_its_oxygens_on_Hf": 0.75}}, "Si_O_Si_bridges": 44, "oxygens_on_one_Si": 8, "O_O_bonds": 0}, "structure_from_the_learned_potentials": {"cell_angstrom": [10.5, 10.5, 29.0], "elements": "Si O Si O O O O O O Si O O O O Si Si O Si O Si O O O O Si O Si Si O O Si O O Si Si Si O O O Si O Si O O O Si Si Si Si O O O O O O O O O O O Si Si O O Si O O Si O O O O Hf O O O O O O O O O O O Hf Hf Hf O Hf O O O O O Hf Hf O O Hf O Hf O O O Hf O O O O Hf Hf O O Hf O O O O Hf Hf O O Hf Hf O O Hf O O Hf O O O Hf Hf O O O Hf O Hf O Hf O O Sn Zr O O O O O O O Zr O O O Zr Zr Zr O Sn O O O Zr O", "tags": "111010101100101011100001100001100000100110101101111001101110001000011100111121222112111212221112212122221211222122212111211211122111122112212222111111111111111111111111", "positions_angstrom": [[5.149, 9.368, 11.343], [10.302, 0.963, 10.1], [3.775, 7.742, 13.598], [9.895, 1.526, 6.069], [6.192, 2.017, 11.973], [2.95, 8.216, 5.346], [4.071, 8.748, 12.379], [3.954, 6.67, 8.771], [8.9, 2.211, 12.031], [9.948, 1.02, 11.687], [7.539, 0.433, 5.3], [5.524, 9.154, 5.271], [0.711, 5.742, 13.996], [8.316, 4.594, 7.712], [7.989, 9.403, 11.325], [4.426, 3.384, 8.594], [3.551, 1.885, 12.339], [7.244, 4.533, 8.956], [1.884, 2.392, 10.385], [0.412, 2.685, 6.611], [1.203, 8.597, 7.258], [1.874, 0.763, 8.236], [1.94, 2.366, 6.195], [7.425, 5.935, 9.776], [7.833, 6.359, 11.299], [10.326, 4.081, 6.046], [7.068, 9.426, 5.742], [8.041, 10.284, 8.341], [0.317, 2.795, 8.24], [5.297, 8.452, 10.023], [2.01, 2.282, 12.01], [9.375, 7.399, 7.292], [2.1, 6.208, 6.841], [9.219, 7.242, 5.674], [4.06, 9.236, 6.001], [2.875, 1.327, 7.046], [1.713, 3.681, 12.702], [3.12, 4.274, 8.266], [8.546, 5.795, 5.349], [7.489, 2.982, 11.787], [6.574, 9.502, 12.114], [1.636, 7.568, 6.068], [6.508, 6.338, 12.25], [5.764, 4.244, 8.241], [7.484, 3.485, 10.227], [4.758, 1.797, 11.263], [8.265, 1.59, 6.177], [4.072, 8.238, 8.988], [1.453, 7.641, 10.183], [4.578, 2.924, 10.135], [7.721, 10.138, 9.903], [0.289, 7.352, 5.142], [3.415, 0.221, 6.002], [7.184, 5.594, 15.305], [2.677, 8.633, 9.736], [9.588, 9.929, 8.005], [8.416, 7.873, 11.226], [4.688, 0.285, 10.725], [9.229, 10.117, 12.108], [7.849, 1.303, 7.756], [10.303, 8.498, 8.055], [2.657, 5.803, 8.315], [1.605, 6.156, 9.505], [7.112, 9.356, 7.374], [8.732, 4.411, 6.168], [4.313, 8.902, 7.552], [8.168, 8.371, 5.14], [0.969, 1.701, 9.237], [0.852, 1.21, 12.483], [0.053, 8.194, 9.599], [4.19, 2.051, 7.692], [7.878, 3.098, 5.675], [2.661, 2.204, 19.868], [6.418, 3.217, 16.549], [0.56, 6.002, 19.824], [2.38, 8.15, 14.313], [0.646, 4.313, 23.859], [2.573, 5.901, 18.191], [4.148, 4.314, 23.859], [0.647, 9.563, 23.86], [9.399, 1.904, 21.85], [4.187, 3.379, 19.931], [7.796, 0.586, 20.128], [7.648, 9.562, 23.859], [5.734, 9.421, 15.717], [5.473, 3.484, 18.493], [5.965, 6.804, 19.732], [4.149, 9.562, 23.859], [2.497, 7.168, 19.649], [5.898, 9.88, 22.04], [5.896, 1.906, 21.85], [9.399, 9.879, 22.039], [5.925, 10.372, 17.655], [4.069, 0.62, 20.197], [9.248, 7.704, 16.247], [2.397, 8.412, 23.43], [4.144, 7.122, 23.797], [0.745, 7.03, 16.658], [9.399, 3.162, 23.432], [9.034, 6.242, 17.727], [4.148, 5.747, 22.329], [7.65, 4.313, 23.86], [7.65, 7.121, 23.8], [4.149, 1.872, 23.806], [9.388, 7.29, 19.684], [2.397, 4.631, 22.041], [4.495, 8.254, 19.285], [2.393, 0.784, 18.432], [9.399, 4.626, 22.037], [5.898, 3.162, 23.433], [9.399, 8.411, 23.431], [9.561, 8.823, 18.042], [0.648, 7.12, 23.803], [4.149, 0.5, 22.334], [2.392, 7.158, 21.846], [4.144, 6.046, 20.298], [0.649, 1.872, 23.805], [9.024, 7.05, 14.297], [9.092, 2.163, 19.672], [1.804, 8.791, 16.211], [2.4, 1.91, 21.851], [4.123, 2.32, 17.314], [0.587, 10.142, 18.766], [2.398, 3.164, 23.434], [1.059, 0.113, 16.614], [0.476, 8.61, 20.095], [0.844, 5.088, 17.751], [5.899, 4.63, 22.041], [5.899, 7.155, 21.848], [7.784, 9.989, 18.414], [7.786, 5.973, 20.265], [0.555, 1.102, 20.191], [7.34, 3.037, 18.992], [7.649, 0.497, 22.332], [0.647, 5.749, 22.33], [7.301, 3.949, 13.132], [7.551, 8.845, 16.381], [7.648, 1.871, 23.802], [0.649, 0.499, 22.333], [5.803, 0.595, 14.794], [7.65, 5.746, 22.33], [9.401, 7.155, 21.848], [5.898, 8.412, 23.429], [2.399, 9.883, 22.042], [9.351, 4.118, 15.69], [2.417, 4.64, 14.233], [8.046, 4.412, 17.262], [3.827, 9.427, 16.383], [0.033, 8.866, 15.058], [7.437, 8.318, 19.421], [2.202, 8.775, 18.275], [1.297, 7.687, 11.762], [3.012, 1.856, 15.051], [9.38, 0.847, 18.185], [2.044, 2.013, 16.719], [4.458, 4.086, 14.461], [9.07, 5.54, 12.013], [3.648, 6.136, 13.323], [4.082, 10.007, 18.524], [5.808, 5.594, 13.948], [0.356, 7.612, 13.484], [5.135, 7.723, 14.553], [8.957, 5.029, 13.992], [6.082, 5.376, 18.225], [9.663, 3.754, 18.376], [1.663, 3.257, 18.436], [4.96, 2.299, 15.416], [1.745, 4.087, 16.04]]}, "structure_after_r2SCAN": {"cell_angstrom": [10.5, 10.5, 29.0], "elements": "Si O Si O O O O O O Si O O O O Si Si O Si O Si O O O O Si O Si Si O O Si O O Si Si Si O O O Si O Si O O O Si Si Si Si O O O O O O O O O O O Si Si O O Si O O Si O O O O Hf O O O O O O O O O O O Hf Hf Hf O Hf O O O O O Hf Hf O O Hf O Hf O O O Hf O O O O Hf Hf O O Hf O O O O Hf Hf O O Hf Hf O O Hf O O Hf O O O Hf Hf O O O Hf O Hf O Hf O O Sn Zr O O O O O O O Zr O O O Zr Zr Zr O Sn O O O Zr O", "tags": "111010101100101011100001100001100000100110101101111001101110001000011100111121222112111212221112212122221211222122212111211211122111122112212222111111111111111111111111", "positions_angstrom": [[5.041, 9.513, 11.321], [10.332, 0.904, 10.076], [3.316, 8.015, 13.426], [9.895, 1.526, 6.069], [6.179, 2.158, 11.989], [2.95, 8.216, 5.346], [3.846, 9.033, 12.293], [3.954, 6.67, 8.771], [8.877, 2.136, 11.93], [9.961, 0.99, 11.652], [7.539, 0.433, 5.3], [5.524, 9.154, 5.271], [0.42, 5.967, 13.692], [8.316, 4.594, 7.712], [7.885, 9.45, 11.318], [4.426, 3.384, 8.594], [3.535, 2.047, 12.345], [7.225, 4.564, 8.945], [1.898, 2.367, 10.365], [0.412, 2.685, 6.611], [1.203, 8.597, 7.258], [1.874, 0.763, 8.236], [1.94, 2.366, 6.195], [7.259, 6.007, 9.704], [7.672, 6.393, 11.233], [10.326, 4.081, 6.046], [7.068, 9.426, 5.742], [8.041, 10.284, 8.341], [0.317, 2.795, 8.24], [5.221, 8.534, 10.052], [1.969, 2.36, 11.998], [9.375, 7.399, 7.292], [2.1, 6.208, 6.841], [9.219, 7.242, 5.674], [4.06, 9.236, 6.001], [2.875, 1.327, 7.046], [1.554, 3.814, 12.493], [3.12, 4.274, 8.266], [8.546, 5.795, 5.349], [7.535, 3.037, 11.79], [6.475, 9.592, 12.112], [1.636, 7.568, 6.068], [6.381, 6.352, 12.243], [5.764, 4.244, 8.241], [7.503, 3.553, 10.226], [4.755, 1.93, 11.283], [8.265, 1.59, 6.177], [4.042, 8.241, 8.983], [1.426, 7.64, 10.174], [4.561, 3.038, 10.15], [7.682, 10.19, 9.898], [0.289, 7.352, 5.142], [3.415, 0.221, 6.002], [6.804, 6.16, 15.427], [2.628, 8.636, 9.678], [9.588, 9.929, 8.005], [8.274, 7.914, 11.208], [4.687, 0.444, 10.678], [9.23, 10.06, 12.066], [7.849, 1.303, 7.756], [10.303, 8.498, 8.055], [2.657, 5.803, 8.315], [1.604, 6.154, 9.508], [7.112, 9.356, 7.374], [8.732, 4.411, 6.168], [4.313, 8.902, 7.552], [8.168, 8.371, 5.14], [0.972, 1.693, 9.23], [0.844, 1.238, 12.467], [0.01, 8.161, 9.593], [4.19, 2.051, 7.692], [7.878, 3.098, 5.675], [2.028, 2.543, 19.602], [5.966, 3.601, 16.314], [0.033, 6.476, 19.622], [1.934, 8.451, 14.142], [0.049, 4.714, 23.61], [1.981, 6.216, 17.872], [3.551, 4.714, 23.61], [0.05, 9.963, 23.611], [8.802, 2.305, 21.601], [3.538, 3.749, 19.616], [7.238, 0.939, 19.849], [7.05, 9.962, 23.61], [5.185, 9.772, 15.556], [4.899, 3.805, 18.262], [5.404, 7.183, 19.496], [3.552, 9.963, 23.61], [1.971, 7.429, 19.353], [5.301, 10.28, 21.791], [5.299, 2.307, 21.601], [8.802, 10.28, 21.79], [5.367, 10.7, 17.434], [3.446, 0.991, 19.945], [8.628, 7.918, 15.968], [1.8, 8.812, 23.181], [3.547, 7.523, 23.548], [0.149, 7.308, 16.345], [8.802, 3.563, 23.183], [8.481, 6.649, 17.594], [3.551, 6.148, 22.08], [7.053, 4.714, 23.611], [7.053, 7.521, 23.551], [3.552, 2.273, 23.558], [8.825, 7.699, 19.454], [1.8, 5.032, 21.792], [3.915, 8.584, 18.988], [1.822, 1.13, 18.144], [8.802, 5.027, 21.788], [5.301, 3.563, 23.184], [8.802, 8.812, 23.182], [9.024, 9.195, 17.652], [0.051, 7.521, 23.555], [3.552, 0.901, 22.085], [1.795, 7.558, 21.597], [3.584, 6.388, 20.034], [0.052, 2.272, 23.556], [8.669, 7.169, 13.998], [8.53, 2.529, 19.45], [1.223, 9.113, 15.989], [1.803, 2.31, 21.603], [3.662, 2.581, 17.035], [-0.025, 10.548, 18.468], [1.801, 3.565, 23.185], [0.563, 0.488, 16.244], [-0.325, 9.19, 19.864], [0.241, 5.383, 17.376], [5.302, 5.03, 21.793], [5.302, 7.556, 21.599], [7.259, 10.346, 18.132], [7.202, 6.359, 20.017], [-0.016, 1.544, 19.91], [6.767, 3.417, 18.787], [7.052, 0.898, 22.083], [0.05, 6.15, 22.081], [7.492, 3.927, 13.174], [7.009, 9.176, 16.076], [7.051, 2.271, 23.553], [0.052, 0.9, 22.084], [5.318, 0.888, 14.567], [7.053, 6.147, 22.081], [8.804, 7.556, 21.599], [5.301, 8.813, 23.181], [1.802, 10.284, 21.794], [9.079, 4.692, 15.735], [2.153, 4.886, 13.996], [7.482, 4.846, 17.185], [3.245, 9.781, 16.178], [-0.498, 9.127, 14.765], [6.872, 8.691, 19.134], [1.569, 9.108, 18.063], [1.277, 7.784, 11.742], [2.589, 2.391, 14.728], [8.812, 1.251, 17.904], [1.581, 2.344, 16.416], [4.219, 4.491, 14.305], [8.944, 5.563, 11.794], [3.304, 6.423, 13.13], [3.49, 10.354, 18.285], [5.512, 6.07, 14.004], [-0.076, 7.926, 13.233], [4.646, 8.009, 14.466], [8.983, 5.168, 13.806], [5.491, 5.708, 18.021], [9.103, 4.188, 18.297], [1.076, 3.557, 18.065], [4.57, 2.63, 15.181], [1.328, 4.431, 15.745]]}, "run_times": ["melt and quench of 2 cells with the learned potential PET-MAD, 64 runs (168 atoms): 4,384 to 7,392 s each on 4 vCPUs (AMD EPYC).", "r²SCAN relaxation, 128 runs (168 atoms): 112 to 1,447 s each on 16 vCPUs (AMD EPYC, Intel Xeon).", "HSE06 single point, 4 runs (168 atoms): 461 to 690 s each on 16 vCPUs (AMD EPYC, Intel Xeon)."]}